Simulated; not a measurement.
{"formula": "SrBiCuTe3", "space_group": "P2_1/m", "property": "band gap under pressure", "method": {"name": "r²SCAN+rVV10, from cells of slightly less and more volume with the shape and atoms relaxed, at 0 K", "program": "dft", "known_error": "In our tests of r²SCAN on nine mostly stiff crystals without moments, the gap's dE/d ln V was on average 1.0 eV from the measured one and its dE/dP 7 meV per GPa, though a soft crystal's error per GPa can be many times that."}, "notes": ["The remaining notes are on the crystal's structure and ground state.", "The ground state's two gaps alone don't show whether spin–orbit coupling has inverted the bands.", "r²SCAN+rVV10 puts Cu's and Ag's filled d levels too high, so such a compound's gap is typically 0.6 to 1.1 eV too narrow, and can close.", "With spin–orbit coupling a gap in r²SCAN+rVV10 is usually too narrow, unless the bands are inverted, so it needn't be nearer the real one than the gap without."], "caution": "Some of these results are doubtful; see the notes after them.", "values": {"gap_slope_with_pressure_meV_per_GPa": 62.1, "gap_slope_with_log_volume_eV": -2.3, "least_direct_gap_slope_with_log_volume_eV": -2.44, "hydrostatic_bulk_modulus_GPa": 37.1}, "structure": {"cell": {"a": 9.315, "b": 4.356, "c": 9.525, "beta": 102.33}, "sites": [["Sr", "2e", 0.1707, 0.25, 0.2459], ["Bi", "2e", 0.6636, 0.25, 0.1532], ["Cu", "2e", 0.0657, 0.25, 0.5653], ["Te", "2e", 0.1057, 0.25, 0.8684], ["Te", "2e", 0.5696, 0.25, 0.8191], ["Te", "2e", 0.7808, 0.25, 0.4834]], "relaxed_in": "r²SCAN+rVV10", "starting_structure": "a calculated one from the Alexandria database"}, "ground_state": {"method": "r²SCAN+rVV10", "program": "dft", "energy_above_hull_meV_per_atom": 53, "band_gap_eV": 0.78, "band_gap_with_spin_orbit_eV": 0.11, "magnetic_order": "none"}, "notes_on_the_results": {"notes": ["With 2% less and more volume (steps of 0.02 in ln V), and the shape and atoms relaxed, the pressure changes by +0.77 and −0.71 GPa, which is a bulk modulus of 37.1 GPa. Each 1% of volume changes a by 0.44%, b by 0.23% and c by 0.33%, and the angles too.", "The r²SCAN+rVV10 gap changes by +46 meV when squeezed and by −46 meV when stretched, so dE/d ln V is −2.30 eV and dE/dP is 62.1 meV per GPa.", "The least direct gap changes by +49 meV when squeezed and by −48 meV when stretched, so its dE/d ln V is −2.44 eV and its dE/dP is 65.8 meV per GPa.", "Spin–orbit coupling more than halves the gap in r²SCAN+rVV10, so these values, which leave it out, may be far off."]}, "run_times": {"this_property": ["r²SCAN+rVV10 relaxation in a fixed cell, 9 runs (12 atoms, 100 k-points): from 8 s (3 steps) to 43 s (6 steps) on 16 vCPUs, summing to 3.3 min.", "r²SCAN+rVV10 single point with band energies, 3 runs (12 atoms, 72 k-points, bands at 33 k-points): 7 to 13 s each on 16 vCPUs, summing to 33 s.", "Together these used 62 vCPU-minutes."]}}